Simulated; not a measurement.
{"formula": "MgCu2Au6", "space_group": "C2/m", "property": "Mössbauer parameters", "of": {"nucleus": "197Au"}, "method": {"name": "r²SCAN", "program": "dft", "known_error": "Those of linear gold(I) were 11 to 38% too small, and those of square-planar gold(III) up to 1.9 mm/s off, most of all where the measured one is near zero."}, "notes": ["Spin–orbit coupling is left out, which can move the gradients at and beside Au. In our tests it moved some heavy elements' by next to nothing, and Bi's in Bi₂Se₃ by over half."], "values": {"sites": {"Au1": {"isomer_shift_mm_per_s": null, "quadrupole_splitting_mm_per_s": 1.21, "Vzz_1e21_V_per_m2": 11.4, "asymmetry": 0.1, "Vzz_axis": "towards a neighbouring Mg"}, "Au2": {"isomer_shift_mm_per_s": null, "quadrupole_splitting_mm_per_s": -0.36, "Vzz_1e21_V_per_m2": -3.39, "asymmetry": 0.13, "Vzz_axis": "along a"}, "Au3": {"isomer_shift_mm_per_s": null, "quadrupole_splitting_mm_per_s": 1.47, "Vzz_1e21_V_per_m2": 13.4, "asymmetry": 0.47, "Vzz_axis": "at 49° to its shortest bond (to Mg)"}}}, "structure": {"cell": {"a": 8.779, "b": 4.084, "c": 8.421, "beta": 105.46}, "sites": [["Mg", "2a", 0, 0, 0], ["Cu", "4i", 0.3242, 0, 0.7694], ["Au", "4i", 0.0016, 0, 0.3185], ["Au", "4i", 0.3333, 0, 0.4435], ["Au", "4i", 0.337, 0, 0.1014]], "relaxed_in": "r²SCAN", "starting_structure": "a calculated one from the Alexandria database"}, "ground_state": {"method": "r²SCAN", "program": "dft", "energy_above_hull_meV_per_atom": 43, "magnetic_order": "none"}, "notes_on_the_results": {"notes": ["The parameters are for atoms at rest. Velocities are for the γ ray of 77.3 keV. The splitting has the sign of eQVzz, for the ground level's tabulated quadrupole moment Q of +547 mb (Stone, IAEA, INDC(NDS)-0833, 2021). A site's number counts its element's sites in the structure's order.", "At Au1 the isomer shift comes out as +0.98 mm/s.", "At Au2 the isomer shift comes out as +0.18 mm/s.", "At Au3 the isomer shift comes out as +1.84 mm/s.", "By Löwdin's projections in the DFT code, Au1's d orbitals hold 9.78 electrons, and dxy + dx²−y² − (dxz + dyz)/2 − dz² is −0.01, with z along the axis of Vzz; Au2's d orbitals hold 9.77 electrons, and dxy + dx²−y² − (dxz + dyz)/2 − dz² is +0.01, with z along the axis of Vzz; Au3's d orbitals hold 9.78 electrons, and dxy + dx²−y² − (dxz + dyz)/2 − dz² is −0.02, with z along the axis of Vzz. These counts move charge from anions to cations, so they compare only between sites with like neighbours, and to about 0.03 electron. A positive imbalance makes Vzz more positive, but uneven p orbitals, which aren't counted, often outweigh it.", "The isomer shift is against a source in Pt, from the density at the nucleus by a straight line that is fitted to the measured shifts of 12 sites. It misses those by nearly a fifth of their range, so the shift isn't given as a value."]}, "run_times": {"this_property": ["r²SCAN single point with electric field gradients (9 atoms, 2,800 k-points): 78 s on 16 vCPUs (Intel Xeon).", "r²SCAN single point with electric field gradients on a coarser k-mesh as a check (9 atoms, 1,296 k-points): 3.6 min on 4 vCPUs (Intel Xeon).", "r²SCAN single point (9 atoms, 576 k-points): 16 s on 16 vCPUs (AMD EPYC).", "Together these used 40 vCPU-minutes."]}}